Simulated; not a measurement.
{"formula": "TmNiB4", "space_group": "Pbam", "property": "plasma frequency and Fermi velocity", "method": {"name": "r²SCAN", "program": "Our DFT code and BoltzTraP2 26.3.1", "known_error": "In our tests on 28 metals, its plasma frequencies missed the measured ones by 13% in the median and were mostly too high, most of all in the magnets Fe and FeSn, at 1.7 and 2.6 times the measured."}, "notes": ["BoltzTraP2 interpolated the bands from 1078 irreducible k-points. The sums over the Fermi surface are at 300 K, without spin–orbit coupling. The plasma frequency is Drude's, unscreened. All electrons are taken to have one mean free path λ, which isn't calculated. Correlations that make electrons heavier are left out.", "The remaining notes are on the crystal's structure and ground state.", "A real form can lie above another if it is made at high pressure or temperature. DFT can also misrank two forms, as r²SCAN puts rutile above anatase, and hcp Co above bcc.", "Tm is calculated as trivalent, with its 4f electrons held in the core, so their moment and levels are left out. Its PAW file is pslibrary's, regenerated with an added f projector that was set by agreement with VASP."], "values": {"plasma_frequency_eV": 3.29, "rms_fermi_velocity_1e5_m_per_s": 3.73, "resistivity_times_mean_free_path_1e-16_ohm_m2": 18.0, "lowest_plasma_frequency_eV": 2.26, "highest_plasma_frequency_eV": 4.26, "resistivity_times_mean_free_path_along_best_axis_1e-16_ohm_m2": 11.2, "resistivity_times_mean_free_path_along_worst_axis_1e-16_ohm_m2": 34.6}, "structure": {"cell": {"a": 5.855, "b": 11.356, "c": 3.364}, "sites": [["Tm", "4g", 0.1271, 0.1502, 0], ["Ni", "4g", 0.1336, 0.4117, 0], ["B", "4h", 0.0217, 0.6914, 0.5], ["B", "4h", 0.1136, 0.5473, 0.5], ["B", "4h", 0.1373, 0.967, 0.5], ["B", "4h", 0.2148, 0.8148, 0.5]], "relaxed_in": "r²SCAN", "starting_structure": "a calculated one from the Materials Project"}, "ground_state": {"method": "r²SCAN", "program": "our DFT code", "energy_above_hull_meV_per_atom": 24, "magnetic_order_without_4f_moments": "none"}, "notes_on_the_results": {"notes": ["The plasma frequency is 4.26 eV along c, 3.04 along a and 2.26 along b, with a root mean square of 3.29. On their own k-mesh, these sums have 0.28 states per eV and atom at the Fermi level.", "The resistivity times λ is 11.2 × 10⁻¹⁶ Ω m² along c, 20.8 along a and 34.6 along b, with a harmonic mean of 18.0.", "The remaining notes are on the crystal's structure and ground state.", "The crystal lies 24 meV per atom above another structure of this formula, one built by analogy with a form of ErNiB₄, in space group I4/mmm."]}, "run_times": {"this_property": ["Our DFT code, r²SCAN single point with band energies, 8 runs (24 atoms, 216 k-points): from 15 s (bands at 70 k-points) to 36 s (bands at 539 k-points) on 16 vCPUs (AMD EPYC), summing to 3.8 min.", "BoltzTraP2, band interpolation and Boltzmann transport, 4 runs (24 atoms): from 3 s (9 bands, 70 irreducible k-points) to 7 s (10 bands, 1,078 irreducible k-points) on 4 vCPUs (Intel Xeon), summing to 17 s.", "Together these used 61 vCPU-minutes."]}}